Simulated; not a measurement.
{"formula": "BaAg4Au8", "space_group": "I4/mmm", "property": "electric field gradients and quadrupole couplings", "method": {"name": "r²SCAN", "program": "dft", "known_error": "These runs use's own PAW data, which differ from the ground state's."}, "notes": ["The gradients are for atoms at rest. Vzz is the tensor's principal value of largest size. A coupling is the size of eQVzz/h, for the isotope's tabulated quadrupole moment Q (Stone, IAEA, INDC(NDS)-0833, 2021). A site's number counts its element's sites in the structure's order.", "Spin–orbit coupling is left out, which can move the gradients at and beside Au. In our tests it moved some heavy elements' by next to nothing, and Bi's in Bi₂Se₃ by over half."], "caution": "Some of these results are doubtful; see the notes after them.", "structure": {"cell": {"a": 9.494, "c": 5.674}, "sites": [["Ba", "2a", 0, 0, 0], ["Ag", "8f", 0.25, 0.25, 0.25], ["Au", "8i", 0.3508, 0, 0], ["Au", "8j", 0.2779, 0.5, 0]], "relaxed_in": "r²SCAN", "starting_structure": "a calculated one from the Alexandria database"}, "values": {"sites": {"Ba": {"Vzz_1e21_V_per_m2": -0.75, "asymmetry": 0.0, "isotope": "137Ba", "quadrupole_coupling_size_MHz": 4.3, "highest_NQR_line_MHz": 2.15}, "Ag": {"Vzz_1e21_V_per_m2": 7.96, "asymmetry": 0.52}, "Au1": {"Vzz_1e21_V_per_m2": 9.57, "asymmetry": 0.85, "Vzz_axis": "at right angles to c (towards a neighbouring Au)", "isotope": "197Au", "quadrupole_coupling_size_MHz": 127, "highest_NQR_line_MHz": 70.5}, "Au2": {"Vzz_1e21_V_per_m2": -16.8, "asymmetry": 0.18, "Vzz_axis": "at right angles to c", "isotope": "197Au", "quadrupole_coupling_size_MHz": 223, "highest_NQR_line_MHz": 112}}}, "ground_state": {"method": "r²SCAN", "program": "dft", "energy_above_hull_meV_per_atom": 58, "magnetic_order": "none"}, "notes_on_the_results": {"notes": ["By Löwdin's projections in the DFT code, Au1's d orbitals hold 9.81 electrons, and dxy + dx²−y² − (dxz + dyz)/2 − dz² is +0.02, with z along the axis of Vzz; Au2's d orbitals hold 9.77 electrons, and dxy + dx²−y² − (dxz + dyz)/2 − dz² is +0.02, with z along the axis of Vzz. These counts move charge from anions to cations, so they compare only between sites with like neighbours, and to about 0.03 electron. A positive imbalance makes Vzz more positive, but uneven p orbitals, which aren't counted, often outweigh it.", "The gradient at Au1 and Au2 is less sure than the known error says. Those of linear gold(I) were 11 to 38% too small, and those of square-planar gold(III) up to 1.9 mm/s off, most of all where the measured one is near zero.", "At Ba and Ag, a coarser mesh of k-points may change the gradient by up to a quarter, or by 0.04 × 10²¹ V/m² where it is small.", "Where the asymmetry is near 1, Vzz's sign and axis say little."]}, "run_times": {"this_property": ["r²SCAN single point with electric field gradients (13 atoms, 768 k-points): 83 s on 4 vCPUs (Intel Xeon).", "r²SCAN single point with electric field gradients on a coarser k-mesh as a check (13 atoms, 360 k-points): 55 s on 4 vCPUs (Intel Xeon).", "r²SCAN single point (13 atoms, 360 k-points): 76 s on 4 vCPUs (Intel Xeon).", "Together these used 14 vCPU-minutes."]}}